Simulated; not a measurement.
{"formula": "Ag3AuSe3", "space_group": "P-1", "property": "electric field gradients and quadrupole couplings", "method": {"name": "r²SCAN", "program": "dft", "known_error": "These runs use's own PAW data, which differ from the ground state's."}, "notes": ["The gradients are for atoms at rest. Vzz is the tensor's principal value of largest size. A coupling is the size of eQVzz/h, for the isotope's tabulated quadrupole moment Q (Stone, IAEA, INDC(NDS)-0833, 2021). A site's number counts its element's sites in the structure's order.", "Spin–orbit coupling is left out, which can move the gradients at and beside Au. In our tests it moved some heavy elements' by next to nothing, and Bi's in Bi₂Se₃ by over half."], "structure": {"cell": {"a": 4.626, "b": 7.144, "c": 10.171, "alpha": 85.44, "beta": 78.77, "gamma": 74.7}, "sites": [["Ag", "2i", 0.2246, 0.2262, 0.4895], ["Ag", "2i", 0.2262, 0.4992, 0.7737], ["Ag", "2i", 0.2582, 0.6448, 0.0729], ["Au", "2i", 0.3032, 0.0755, 0.8447], ["Se", "2i", 0.2085, 0.5458, 0.3527], ["Se", "2i", 0.2519, 0.9258, 0.6458], ["Se", "2i", 0.2638, 0.2351, 0.0568]], "relaxed_in": "r²SCAN", "starting_structure": "a calculated one from the Alexandria database"}, "values": {"sites": {"Ag1": {"Vzz_1e21_V_per_m2": 5.78, "asymmetry": 0.12}, "Ag2": {"Vzz_1e21_V_per_m2": -7.35, "asymmetry": 0.56}, "Ag3": {"Vzz_1e21_V_per_m2": -6.67, "asymmetry": 0.34}, "Au": {"Vzz_1e21_V_per_m2": -34.0, "asymmetry": 0.45, "Vzz_axis": "towards a neighbouring Se", "isotope": "197Au", "quadrupole_coupling_size_MHz": 450, "highest_NQR_line_MHz": 232}, "Se1": {"Vzz_1e21_V_per_m2": -15.4, "asymmetry": 0.16}, "Se2": {"Vzz_1e21_V_per_m2": 11.4, "asymmetry": 0.54}, "Se3": {"Vzz_1e21_V_per_m2": -12.3, "asymmetry": 0.32}}}, "ground_state": {"method": "r²SCAN", "program": "dft", "energy_above_hull_meV_per_atom": 93, "magnetic_order": "none"}, "notes_on_the_results": {"notes": ["By Löwdin's projections in the DFT code, Au's d orbitals hold 9.65 electrons, and dxy + dx²−y² − (dxz + dyz)/2 − dz² is +0.21, with z along the axis of Vzz. These counts move charge from anions to cations, so they compare only between sites with like neighbours, and to about 0.03 electron. A positive imbalance makes Vzz more positive, but uneven p orbitals, which aren't counted, often outweigh it.", "The gradient at Au is less sure than the known error says. Those of linear gold(I) were 11 to 38% too small, and those of square-planar gold(III) up to 1.9 mm/s off, most of all where the measured one is near zero.", "At Ag1, Ag2, Ag3, Se1, Se2 and Se3, a coarser mesh of k-points may change the gradient by up to a quarter, or by 0.04 × 10²¹ V/m² where it is small."]}, "run_times": {"this_property": ["r²SCAN single point with electric field gradients (14 atoms, 648 k-points): 63 s on 16 vCPUs (Intel Xeon).", "r²SCAN single point with electric field gradients on a coarser k-mesh as a check (14 atoms, 336 k-points): 1.8 min on 16 vCPUs (Intel Xeon).", "r²SCAN single point (14 atoms, 336 k-points): 72 s on 16 vCPUs (Intel Xeon).", "Together these used 64 vCPU-minutes."]}}